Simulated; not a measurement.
{"formula": "TiW2Ru5B2", "space_group": "P4/mbm", "property": "orbital make-up of the electronic states", "method": {"name": "r²SCAN, with Löwdin's projections of the states", "program": "our DFT code", "known_error": "In our tests on 61 crystals, our DFT code and VASP agreed within 0.05 eV on a centre and 1 point on a share nine times in ten, but another choice of orbitals often changes a share by 10 to 60% of itself, and typically moves a centre by 0.1 eV, or by 0.3 for an early metal's d and 0.7 for a metal's p."}, "notes": ["Our DFT code projects the states on free atoms' orbitals, made orthogonal by Löwdin's method, and our own script averages over energy, so counts and shares are approximate.", "A shell's centre is the mean energy of the middle 80% of its filled states, over all its element's atoms, and its marks are the means around their 10% and 90% points. Its count includes its share of the bonds, so a formally empty shell has one too.", "Energies are from the Fermi level, and states are counted down to −12 eV, or −17 for Ti 3d, W 5d and B 2p. A shell may have gaps between its marks, so its centre is a mean and needn't be a level. Weight in a distant band can pull a mark far out, and the centre too.", "Densities of states are of both spins, and are converged to about 5%, except beside narrow peaks and in dips. Those at the Fermi level are averaged over about 0.1 eV, so beside a steep edge they take in its tail.", "The rest of the states lies in shells that aren't named, such as most elements' outer s, or in no orbital, as between the atoms. Most metals' empty p shells aren't projected on, so their neighbours' counts and shares take in part of that weight.", "These states are calculated without spin–orbit coupling, which would split W 5d."], "values": {"filled_shells": {"Ti 3d": {"electrons_per_atom": 2.8, "centre_eV": -3.2, "lower_mark_eV": -5.3, "upper_mark_eV": -1.5}, "W 5d": {"electrons_per_atom": 4.7, "centre_eV": -3.46, "lower_mark_eV": -6.1, "upper_mark_eV": -1.1}, "Ru 4d": {"electrons_per_atom": 7.2, "centre_eV": -3.76, "lower_mark_eV": -6.5, "upper_mark_eV": -1.6}, "B 2p": {"electrons_per_atom": 2.5, "centre_eV": -5.39, "lower_mark_eV": -7.4, "upper_mark_eV": -2.2}}, "states_at_the_fermi_level_per_eV_per_atom": 0.34, "mean_states_per_eV_per_atom_in_ranges_from_the_fermi_level": {"−1.5 to 0 eV": 0.36, "−0.3 to 0 eV": 0.2, "0 to 0.3 eV": 0.61, "0 to 1.5 eV": 0.91}, "shares_at_the_fermi_level_percent": {"W 5d": 53, "Ru 4d": 39, "Ti 3d": 3, "B 2p": 1, "the rest": 4}, "states_at_the_fermi_level_per_eV_per_atom_of_its_element": {"Ti 3d": 0.11, "W 5d": 0.9, "Ru 4d": 0.26, "B 2p": 0.019}}, "structure": {"cell": {"a": 9.294, "c": 2.91}, "sites": [["Ti", "2a", 0, 0, 0], ["W", "4g", 0.178, 0.678, 0], ["Ru", "2c", 0, 0.5, 0.5], ["Ru", "8j", 0.0699, 0.2158, 0.5], ["B", "4g", 0.3761, 0.8761, 0]], "relaxed_in": "r²SCAN", "starting_structure": "a calculated one from the Alexandria database"}, "ground_state": {"method": "r²SCAN", "program": "our DFT code", "energy_above_hull_meV_per_atom": 8, "magnetic_order": "none"}, "notes_on_the_results": {"notes": ["Within 1.5 eV of the Fermi level the density of states, per eV and atom and averaged over about 0.1 eV, is highest (1.19) at +0.70 eV. Within 1.5 eV of the Fermi level it is lowest (0.16) at −0.20 eV."]}, "run_times": {"this_property": ["Our DFT code, r²SCAN single point with density of states (20 atoms, 192 k-points, 1,078-point k-mesh for the density of states): 25 s on 16 vCPUs (AMD EPYC)."]}}